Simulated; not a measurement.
{"formula": "TlCuCoCl5", "space_group": "P1", "property": "effective masses", "method": {"name": "r²SCAN+U+rVV10 without spin–orbit coupling or phonons, as the bare bands' conductivity masses, averaged over each edge's carriers at 300 K", "program": "The DFT code and BoltzTraP2 26.3.1"}, "notes": ["A carrier's mass is the harmonic mean over directions.", "The distance to the next band is the least at one k-point, among the states within 0.1 eV of the edge.", "The moments are held in their order, which a real crystal may have lost at 300 K. Another order, even of nearly the same energy, can halve or double a heavy mass.", "Values are capped at 50 mₑ. A heavier mass is only rough, and the interpolation's noise can make it far too light.", "These masses can depend strongly on the U, and with the same U two codes differed by a quarter in one of our tests. Real carriers in such a crystal may hop as small polarons, which are left out.", "The remaining notes are on the crystal's structure and ground state.", "r²SCAN binds monovalent Cu in halides too weakly against divalent Cu and the metal, by 0.3 to 0.5 eV for each Cu atom in our tests against measurement. So it makes the real CuCl, CuBr and CuI unstable, and halides with less Cu too stable.", "r²SCAN+U+rVV10 can choose the wrong magnetic order, or give one to a crystal that really has none."], "caution": "Some of these results are doubtful; see the notes after them.", "structure": {"cell": {"a": 7.006, "b": 7.205, "c": 8.431, "alpha": 100.35, "beta": 101.55, "gamma": 104.3}, "sites": [["Tl", "1a", 0, 0, 0], ["Tl", "1a", 0.2939, 0.7318, 0.468], ["Cu", "1a", 0.6445, 0.3656, 0.7334], ["Cu", "1a", 0.6482, 0.3685, 0.231], ["Co", "1a", 0.345, 0.6598, 0.9662], ["Co", "1a", 0.9527, 0.0776, 0.5026], ["Cl", "1a", 0.0552, 0.61, 0.7698], ["Cl", "1a", 0.2445, 0.1289, 0.6979], ["Cl", "1a", 0.3476, 0.422, 0.1136], ["Cl", "1a", 0.4219, 0.9471, 0.1585], ["Cl", "1a", 0.5381, 0.391, 0.4668], ["Cl", "1a", 0.5836, 0.6608, 0.8177], ["Cl", "1a", 0.7092, 0.0702, 0.6476], ["Cl", "1a", 0.7709, 0.3508, 0.0007], ["Cl", "1a", 0.8766, 0.7903, 0.3089], ["Cl", "1a", 0.9501, 0.3117, 0.3522]], "relaxed_in": "r²SCAN+U+rVV10 (U = 2.3 eV on Co)", "starting_structure": "a calculated one from the Alexandria database"}, "values": {"electron_mass_mₑ": 43, "electron_masses_by_direction_mₑ": {"at 14° from c": 24, "at 6° from b": 46, "at 5° from the normal to the bc plane": "over 50"}, "electron_density_of_states_mass_mₑ": 12, "effective_density_of_conduction_states_at_300_K_per_cm3": 1.1e+21, "distance_to_the_next_conduction_band_of_its_spin_eV": 0.29, "hole_mass_mₑ": 5.7, "hole_masses_by_direction_mₑ": {"at 14° from [110]": 3.0, "at 18° from [101]": 6.7, "at 16° from [1−10]": 21}, "hole_density_of_states_mass_mₑ": 5.2, "effective_density_of_valence_states_at_300_K_per_cm3": 3e+20, "distance_to_the_next_valence_band_of_its_spin_eV": 0.02}, "ground_state": {"method": "r²SCAN+U+rVV10", "program": "dft", "energy_above_hull_meV_per_atom": 49, "magnetic_order": "antiferromagnetic"}, "notes_on_the_results": {"notes": ["Electrons: 24.2 mₑ at 14° from c, 46.5 at 6° from b and 150 at 5° from the normal to the bc plane, with a harmonic mean of 43.2. Their density-of-states mass, with all bands and valleys, is 12.2 mₑ. At the edge's own wavevector, the next band of its spin lies 0.37 eV higher. Among the states within 0.1 eV of the edge, that vertical distance falls to about 0.29 eV.", "The gap of these bands, 0.73 eV, is well under HSE06's, 1.95, but HSE06 can overstate the gaps of such compounds, so either may be the nearer.", "The magnetic cell is twice as large as the crystal's primitive cell. That folds the bands, so the next band can be the same one, brought from another wavevector.", "The remaining notes are on the crystal's structure and ground state.", "The crystal's relaxation began in space group C2/c with 16 atoms in the primitive cell, and didn't keep that symmetry.", "The crystal has moments on Cu, which has no U, and in our tests on such compounds the gap in r²SCAN+U+rVV10 was typically a third of HSE06's."], "on_the_method": {"known_error": "We have no test on magnets or on bands as narrow as its electrons' and holes', whose masses depend strongly on the functional and the U, and whose real carriers often hop as small polarons."}}, "run_times": {"this_property": ["r²SCAN+U+rVV10 single point with band energies, 8 runs (32 atoms, 72 k-points, spin-polarised): from 2.3 min (bands at 1 k-point) to 14 min (bands at 160 k-points) on 16 vCPUs (Intel Xeon), summing to 54 min.", "BoltzTraP2, band interpolation and Boltzmann transport (32 atoms, 20 bands, 292 irreducible k-points): 4 s on 4 vCPUs (AMD EPYC).", "Together these used 14 vCPU-hours."]}}